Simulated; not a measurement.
{"formula": "HgCdS2", "space_group": "R3m", "property": "Raman spectrum", "method": {"name": "harmonic modes at Γ, from force constants by displacements in r²SCAN+rVV10, and Born charges and Raman tensors by perturbation theory in r²SCAN, with Placzek's formula for a powder's areas at 532 nm and 300 K, off resonance", "program": "The DFT code, with our own scripts for the modes, their symmetries and their areas", "known_error": "In our tests on 40 insulators, half of 110 measured Raman lines were met within 1.4%, and nine in ten within 7%."}, "notes": ["Strongest means of largest area. Widths aren't calculated, and a narrow line may stand taller.", "Only a few kinds of bond are examined in naming a mode's motion, so it may also stretch others.", "Polar modes are given at their transverse frequencies, with only the Raman area that is scattered within about 15 cm⁻¹ of those. Their longitudinal and oblique waves scatter at other frequencies, and are left out of the lines, the total and the shares.", "Stability away from Γ wasn't calculated.", "The values leave out spin–orbit coupling."], "caution": "Some of these results are doubtful; see the notes after them.", "structure": {"cell": {"a": 4.156, "c": 20.303}, "sites": [["Hg", "3a", 0, 0, 0], ["Cd", "3a", 0, 0, 0.4991], ["S", "3a", 0, 0, 0.1258], ["S", "3a", 0, 0, 0.624]], "relaxed_in": "r²SCAN+rVV10", "starting_structure": "a calculated one from the Alexandria database"}, "values": {"lines_allowed_by_symmetry": 6, "strongest_line_cm-1": null, "strongest_line_percent_of_area": null, "strongest_line_efficiency_1e-9_per_cm_per_sr": null, "total_efficiency_1e-9_per_cm_per_sr": null, "lines": [{"frequency_cm-1": 26, "symmetry": "E", "area_percent_of_strongest": null, "kinetic_energy_and_motion": "Cd 49%, Hg 37%"}, {"frequency_cm-1": 109, "symmetry": "A1", "area_percent_of_strongest": null, "kinetic_energy_and_motion": "Cd 49%, Hg 43%"}, {"frequency_cm-1": 191, "symmetry": "E", "area_percent_of_strongest": null, "kinetic_energy_and_motion": "S 87%; stretches Hg–S"}, {"frequency_cm-1": 205, "symmetry": "A1", "area_percent_of_strongest": null, "kinetic_energy_and_motion": "S 78%, Cd 19%; stretches Cd–S and Hg–S"}, {"frequency_cm-1": 249, "symmetry": "E", "area_percent_of_strongest": null, "kinetic_energy_and_motion": "S 83%, Cd 17%; stretches Cd–S"}, {"frequency_cm-1": 296, "symmetry": "A1", "area_percent_of_strongest": null, "kinetic_energy_and_motion": "S 97%; stretches Cd–S and Hg–S"}], "optical_modes_by_where_symmetry_allows_them": {"Raman and infrared": "3A1 + 3E"}, "mean_electronic_permittivity": 7.61}, "ground_state": {"method": "r²SCAN+rVV10", "program": "dft", "energy_above_hull_meV_per_atom": 25, "magnetic_order": "none"}, "notes_on_the_results": {"notes": ["In r²SCAN+rVV10 the least direct gap is only 0.49 eV, under our limit of 0.7 eV, below which a response of third order depends strongly on the gap, and may not be converged. So the lines' areas are unsettled, and nothing that rests on them counts as a value.", "Its lines under 50 cm⁻¹ aren't counted among the strongest, in the shares or in the efficiencies. They lie close to the laser's own line, and their areas go nearly as the inverse square of an unsure frequency. As calculated, and in percent of the strongest line above 50 cm⁻¹, the area is 237 at 26 cm⁻¹.", "By the unsettled areas, the line of largest area above 50 cm⁻¹, at 191 cm⁻¹ and of symmetry E, has an efficiency of 1406 × 10⁻⁹ per cm and steradian, and 41% of the area of all the transverse lines above 50 cm⁻¹. Together, they have 3449 × 10⁻⁹ per cm and steradian.", "For the three strongest lines above 50 cm⁻¹ by the unsettled areas, the sites with at least 15% of the kinetic energy are: S2 (82%) in the E line at 191 cm⁻¹; Cd (49%) and Hg (43%) in the A1 line at 109 cm⁻¹; S1 (47%), S2 (31%) and Cd (19%) in the A1 line at 205 cm⁻¹. An element's sites are numbered in the structure's order.", "With a least direct gap of only 0.49 eV in r²SCAN+rVV10, the Raman strengths are rough, and in our test a gap of 1.2 eV gave ZnO the wrong strongest line. They grow fast as a gap narrows, so any error in the gap shows in them, and a laser of 2.33 eV that is near the real gap, or above it, gives other strengths, by resonance.", "The remaining notes are on the crystal's structure and ground state.", "In r²SCAN+rVV10, a gap as narrow as this crystal's is often half the real one, or less."]}, "run_times": {"this_property": ["r²SCAN+rVV10 finite-difference Γ-point phonons with their ground state (4 atoms, 392 k-points): 17 s on 16 vCPUs (Intel Xeon).", "r²SCAN DFPT permittivity and Born charges with their ground state (4 atoms, 392 k-points, further k-points of its own for the field's response): 17 s on 16 vCPUs (Intel Xeon).", "r²SCAN DFPT Raman tensors and χ⁽²⁾ with their ground state (4 atoms, 6×6×6 k-mesh, 10×10×10 k-mesh for the density and further k-points of its own for the field's response): 6.8 min on 16 vCPUs (Intel Xeon).", "Together these used 2.0 vCPU-hours."]}}